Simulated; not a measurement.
{"formula": "ThCl4", "space_group": "I4_1/amd", "property": "point defect", "of": {"defect": "interstitial Th"}, "method": {"name": "r²SCAN+rVV10 supercell at one k-point, searched from several starting structures in PBEsol, corrected for its size, and set against HSE06's band edges", "program": "VASP 6.6.1, with our DFT code for the band edges and the permittivity, and pydefect 0.10.1 for the correction"}, "notes": ["Charges from +4 to −2 were calculated, in a supercell of 50 atoms whose images lie 11.3 Å apart. There, at one mean-value k-point, away from Γ, VASP relaxed 26 defect structures with PBEsol, and then, with r²SCAN+rVV10, the best at each charge that the defect held. A relaxation stops, often at its first step in the second functional, once it is predicted to gain under 4 meV more in the first or 8 meV in the second, and that gain is counted. One that runs out of steps may have up to 50 meV left. The size correction (after Kumagai and Oba) uses a static permittivity of 6.5 to 11.2 by axis.", "The remaining notes are on the crystal's structure and ground state.", "A real form can lie above another if it is made at high pressure or temperature. DFT can also misrank two forms, as r²SCAN puts rutile above anatase, and hcp Co above bcc.", "The gap of a halide in r²SCAN+rVV10 is typically 25 to 35% too narrow, by our tests.", "With spin–orbit coupling a gap in r²SCAN+rVV10 is usually too narrow, so it needn't be nearer the real one than the gap without."], "caution": "Some of these results are doubtful; see the notes after them.", "structure": {"origin_choice": 2, "cell": {"a": 8.508, "c": 7.46}, "sites": [["Th", "4a", 0, 0.75, 0.125], ["Cl", "16h", 0, 0.0629, 0.2024]], "relaxed_in": "r²SCAN+rVV10", "starting_structure": "a measured one from the Crystallography Open Database"}, "values": {"host_band_gap_eV": 5.32, "stable_charges": [4, 3, 2, 1, 0, -1, -2], "transition_levels": [{"charges": "+4/+3", "above_valence_band_eV": 2.47, "below_conduction_band_eV": 2.85}, {"charges": "+3/+2", "above_valence_band_eV": 2.97, "below_conduction_band_eV": 2.34}, {"charges": "+2/+1", "above_valence_band_eV": 3.82, "below_conduction_band_eV": 1.5}, {"charges": "+1/0", "above_valence_band_eV": 4.3, "below_conduction_band_eV": 1.02}, {"charges": "0/-1", "above_valence_band_eV": 4.62, "below_conduction_band_eV": 0.69}, {"charges": "-1/-2", "above_valence_band_eV": 4.93, "below_conduction_band_eV": 0.38}], "formation_energy_with_fermi_level_at_valence_band_top_eV": {"+4": -12.17, "+3": -9.71, "+2": -6.74, "+1": -2.92, "0": 1.38, "-1": 6.01, "-2": 10.94}, "formation_energy_with_fermi_level_in_mid_gap_eV": -1.73, "growth_for_these_energies": {"favours_the_defect": "most", "chemical_potentials_from_elements_at_0_K_eV": {"Th": 0.0}, "in_equilibrium_with": ["elemental Th"]}, "opposite_growth": {"chemical_potentials_from_elements_at_0_K_eV": {"Th": -8.07}, "in_equilibrium_with": ["Cl₂ gas at 1000 K and 1 bar"], "adds_to_formation_energy_eV": 8.07}, "unpaired_electrons": {"+4": 0, "+3": 1, "+2": 0, "+1": 1, "0": null, "-1": 1, "-2": 2}, "capture_of_a_carrier": {"charge_before": 4, "captures": "electron", "zero_phonon_line_eV": 2.85, "relaxation_energy_eV": 0.74, "mean_phonon_energy_meV": 22, "huang_rhys_factor": null, "classical_barrier_to_nonradiative_capture_eV": 1.51, "emission_peak_if_radiative_eV": 2.11, "emission_width_at_300_K_eV": 0.47}}, "ground_state": {"method": "r²SCAN+rVV10", "program": "our DFT code", "energy_above_hull_meV_per_atom": 14, "magnetic_order": "none"}, "notes_on_the_results": {"notes": ["From another starting structure this defect rearranged the whole cell, so a lower form exists, its energies are upper limits, and its levels may be wrong.", "Aligned by the mean electrostatic potential, HSE06's valence-band top lies 0.52 eV below r²SCAN+rVV10's, and its conduction-band bottom 0.57 eV above r²SCAN+rVV10's, whose gap is 4.22 eV with the supercell's settings. These values leave out spin–orbit coupling, which narrows the ground state's gap by 0.13 eV. Unless it is said below, a deep level stays put while those edges move, so its depth changes by that edge's shift.", "At a charge of +4, it has 8 Cl at 2.69 to 3.10 Å, and one Cl atom has moved 1.0 Å away from it. At a charge of +3, with one unpaired electron and 85% of the atoms' spin on two Th, it has 8 Cl at 2.73 to 2.94 Å, and 2 Cl atoms have moved 0.8 to 1.0 Å towards it. At a charge of +2, it has 8 Cl at 2.79 to 2.96 Å, and 2 Cl atoms have moved 0.8 to 1.0 Å towards it. At a charge of +1, with one unpaired electron and 95% of the atoms' spin on four Th, it has 8 Cl at 2.82 to 2.98 Å, and 2 Cl atoms have moved 0.8 to 0.9 Å towards it. At a charge of 0, with two unpaired electrons and 94% of the atoms' spin on five Th, it has 6 Cl at 2.82 to 2.93 Å, and 2 Cl atoms have moved 0.7 Å away from it.", "At a charge of +4 the defect can capture an electron from the conduction-band bottom, which frees 2.85 eV. The atoms then move, by 25.9 amu^½ Å in mass-weighted distance, and give 0.74 eV to phonons, so the emission peaks at 2.11 eV. Of that relaxation, 0.25 eV is the correction for the cell's size, mostly for the ions' polarisation beyond it. The motion and its forces are only those within the cell. By the forces that set off that motion, the phonons' mean energy is 22 meV, and so the Huang–Rhys factor is 34. That makes the band 0.30 eV wide at half its height in the cold, and 0.47 eV at 300 K. The two states' parabolas cross 1.5 eV up, which is the classical barrier to capture without light. Any error in HSE06's gap passes into these energies. Stiff modes rule the phonons' mean energy, and far softer ones the atoms' motion, so that Huang–Rhys factor can't be trusted. The electron is taken from its band's edge, though by this method it first traps itself in this crystal, by 0.61 eV, which would lower the zero-phonon line by as much. In our tests in GaN, this method's emission peaks were 0.15 to 0.9 eV too low.", "At a charge of +4 and −2 at least one starting structure didn't settle, or rearranged the whole cell, and is left out. Where Th has a partly filled d or f shell, its levels are less sure, since r²SCAN misplaces such a shell. The spin isn't settled, since with no unpaired electrons the charge of 0 lies only about 0.01 eV higher than with two. Much of the conduction-band bottom lies on Th, whose 5f levels r²SCAN+rVV10 misplaces, so the defect's levels are less sure than usual.", "Cl₂ is taken as no richer than at 1000 K and 1 bar, and all else is at 0 K. With the Fermi level less than 3.37 eV above the valence-band top its energy is below zero, so it would form until it had pushed the Fermi level back.", "The size correction reaches 3.7 eV, so the energy at a charge of +4 and +3 is less sure. The level (−1/−2) lies inside r²SCAN's own conduction band, and would leave the gap if it moved with that edge to HSE06's. By this method, the last electron at a charge of −1 and −2 is bound hardly more deeply, if at all, than one that traps itself in the perfect crystal, which gains 0.61 eV with its self-interaction avoided. So it may belong or pass to the host, and those charges may not be stable. Its structure at a charge of −1 and −2 isn't described here, and may differ by bonds that are broken or made. Each charge's spin was chosen at a k-point that splits degenerate levels, and in PBEsol unless another came close there, so a higher one may be the true one. Only the nearest neighbours are listed, so longer bonds may be left out. HSE06 often makes so wide a gap too narrow, by a few tenths of an eV or, in the widest, by over 2 eV, so levels may lie further from one edge or both than is given, and one just inside the true gap may be missed. The edges' error also passes into the formation energies of charged states, and of those with a shallow or localised carrier.", "The remaining notes are on the crystal's structure and ground state.", "The crystal lies 14 meV per atom above another structure of this formula, one from the Materials Project in space group I4_1/a."], "on_the_method": {"known_error": "This sort of defect wasn't checked systematically, but donors' levels deeper than 0.1 eV were 0.4 eV from measured ones on average, and anion vacancies' 0.6 eV; formation energies were 0.5 eV off for Schottky and Frenkel pairs, nearly all in halides, and a like calculation of neutral oxygen vacancies was 0.8 eV off."}}, "run_times": {"this_property": ["Our DFT code, r²SCAN single point, 2 runs (10 atoms): 5 s (32 k-points) and 11 s (144 k-points) on 4 vCPUs (AMD EPYC).", "Our DFT code, r²SCAN single point with band energies, 3 runs (10 atoms, 32 k-points): from 6 s (bands at 17 k-points) to 11 s (bands at 18 k-points) on 4 vCPUs (AMD EPYC), summing to 25 s.", "Our DFT code, HSE06 single point with band energies, 2 runs (10 atoms, 3×3×3 k-mesh): 25 s (bands at 1 k-point) and 33 s (bands at 2 k-points) on 16 vCPUs (AMD EPYC).", "Our DFT code, r²SCAN single point with band energies (10 atoms, 4×4×4 k-mesh, bands at 4 k-points): 8 s on 4 vCPUs (AMD EPYC).", "Our DFT code, r²SCAN DFPT Γ-point phonons, permittivity and Born charges with their ground state (10 atoms, 32 k-points, further k-points of its own for the field's response): 18 s on 16 vCPUs (AMD EPYC).", "pydefect, finite-size charge corrections, 28 runs: 2 to 3 s each on 4 vCPUs, summing to 68 s.", "Its runs, timed or not, include those on the perfect crystal, and any on an element, but not those behind its hull of competing phases."]}}